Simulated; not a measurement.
{"formula": "Sr3Mg6Zn5", "space_group": "Pmmn", "property": "plasma frequency and Fermi velocity", "method": {"name": "r²SCAN", "program": "The DFT code and BoltzTraP2 26.3.1", "known_error": "In our tests on 28 metals, its plasma frequencies missed the measured ones by 13% in the median and were mostly too high, most of all in the magnets Fe and FeSn, at 1.7 and 2.6 times the measured."}, "notes": ["BoltzTraP2 interpolated the bands from 2730 irreducible k-points. The sums over the Fermi surface are at 300 K, without spin–orbit coupling. The plasma frequency is Drude's, unscreened. All electrons are taken to have one mean free path λ, which isn't calculated. Correlations that make electrons heavier are left out."], "values": {"plasma_frequency_eV": 3.27, "rms_fermi_velocity_1e5_m_per_s": 4.46, "resistivity_times_mean_free_path_1e-16_ohm_m2": 22.5, "lowest_plasma_frequency_eV": 2.43, "highest_plasma_frequency_eV": 4.17, "resistivity_times_mean_free_path_along_best_axis_1e-16_ohm_m2": 14.4, "resistivity_times_mean_free_path_along_worst_axis_1e-16_ohm_m2": 38.3}, "structure": {"origin_choice": 2, "cell": {"a": 4.774, "b": 14.454, "c": 9.749}, "sites": [["Sr", "2a", 0.25, 0.25, 0.2256], ["Sr", "4e", 0.25, 0.5433, 0.2614], ["Mg", "2b", 0.25, 0.75, 0.0932], ["Mg", "2b", 0.25, 0.75, 0.4495], ["Mg", "4e", 0.25, 0.1114, 0.5253], ["Mg", "4e", 0.25, 0.5728, 0.9168], ["Zn", "2a", 0.25, 0.25, 0.7355], ["Zn", "4e", 0.25, 0.1298, 0.9328], ["Zn", "4e", 0.25, 0.5917, 0.62]], "relaxed_in": "r²SCAN", "starting_structure": "a calculated one from the Alexandria database"}, "ground_state": {"method": "r²SCAN", "program": "dft", "energy_above_hull_meV_per_atom": 27, "magnetic_order": "none"}, "notes_on_the_results": {"notes": ["The plasma frequency is 4.17 eV along a, 2.96 along b and 2.43 along c, with a root mean square of 3.27. On their own k-mesh, these sums have 0.49 states per eV and atom at the Fermi level.", "The resistivity times λ is 14.4 × 10⁻¹⁶ Ω m² along a, 26.5 along b and 38.3 along c, with a harmonic mean of 22.5."]}, "run_times": {"this_property": ["r²SCAN single point with band energies, 13 runs (28 atoms, 72 k-points): from 32 s (bands at 30 k-points) to 6.2 min (bands at 320 k-points) on 16 vCPUs, summing to 45 min.", "BoltzTraP2, band interpolation and Boltzmann transport, 6 runs (28 atoms, 14 bands): from 2 s (30 irreducible k-points) to 59 s (2,730 irreducible k-points) on 4 vCPUs (AMD EPYC), summing to 81 s.", "Together these used 12 vCPU-hours."]}}